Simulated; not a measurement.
{"formula": "RbOH", "space_group": "P2_1/m", "property": "Bader charges", "method": {"name": "r²SCAN, with Bader's analysis of the density", "program": "our DFT code", "known_error": "In our tests on over 100 crystals, our DFT code's and VASP's mean charges of an element differed by 0.01 e in the median, and by about 0.3 e at most, in perchlorates, where our DFT code's match a calculation with all the electrons."}, "notes": ["A Bader charge is not an oxidation state: in a salt it's usually smaller, and in an alloy it also counts how the atoms share the space.", "Our own script averages the atoms' charges, and gives any maximum of the density on a bond between two like atoms of a non-metal or metalloid to those atoms.", "The remaining notes are on the crystal's structure and ground state.", "A real form can lie above another if it is made at high pressure or temperature. DFT can also misrank two forms, as r²SCAN puts rutile above anatase, and hcp Co above bcc.", "The gap in r²SCAN is typically 20 to 30% too narrow, by our tests."], "caution": "The crystal's structure or ground state is in some doubt; see the notes after the results.", "structure": {"cell": {"a": 4.157, "b": 4.181, "c": 5.968, "beta": 103.64}, "sites": [["Rb", "2e", 0.1746, 0.25, 0.2877], ["O", "2e", 0.323, 0.25, 0.7678], ["H", "2e", 0.4761, 0.25, 0.9165]], "relaxed_in": "r²SCAN", "starting_structure": "a calculated one from the Materials Project"}, "values": {"mean_charges_e": {"Rb": 0.85, "O": -1.33, "H": 0.48}, "mean_basin_volumes_Å3": {"Rb": 26.7, "O": 20.2, "H": 3.4}}, "ground_state": {"method": "r²SCAN", "program": "our DFT code", "energy_above_hull_meV_per_atom": 16, "magnetic_order": "none"}, "notes_on_the_results": {"notes": ["The remaining notes are on the crystal's structure and ground state.", "The crystal lies 16 meV per atom above another structure of this formula, one from the Materials Project in space group Cmc2_1."]}, "run_times": {"this_property": ["Our DFT code, r²SCAN single point with Bader charges (6 atoms, 400 k-points): 10 s on 4 vCPUs (AMD EPYC)."]}}